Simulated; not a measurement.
{"formula": "K3Ce2HfSe6", "space_group": "C2/m", "property": "magnetic ground state among collinear orders", "method": {"name": "r²SCAN+rVV10", "program": "dft", "known_error": "On compounds of Ce, Yb and the actinides in our tests, it told rightly whether a magnet has a net moment or is an antiferromagnet in 29 of 41, and gave moments to 30 of 43 that have no magnetic order. Its competing phases and elements may have used any of our builds. Put on one zero, their energies agreed within 0.13 meV per atom in nine of ten, but about one magnetic run in fifty ended in another state."}, "notes": ["The moments are spins alone, and a site's is that within a sphere whose radius is about 0.4 of its atom's shortest bond.", "The values with spin–orbit coupling rest on a further run, with no atom moved and the spins started along c. All the others leave it out. A small change in Ce's spin doesn't show that the coupling matters little.", "r²SCAN leaves the 4f electron of trivalent Ce at the Fermi level, which can make an insulator a metal. A partly filled 4f shell has several states in r²SCAN, and a calculation can end in one that is up to 0.1 eV per atom above the lowest.", "r²SCAN+rVV10 can give a metal moments that are too large, or that the real one lacks, and can choose the wrong order.", "The moment on Ce is the spin alone, without the orbital moment, which opposes the spin and is usually larger."], "caution": "Some of these results are doubtful; see the notes after them.", "values": {"magnetic_order": "antiferromagnetic", "kind_of_order_is_decided_in_this_method": false, "net_moment_μB_per_formula_unit": 0.0, "site_moments_μB": {"Ce": [1.1, -1.1], "Hf": [0.18, -0.18]}, "with_spin_orbit": {"sizes_of_spin_moments_μB": {"Ce": 1.09, "Hf": 0.17}}, "without_it_on_the_same_k_points": {"sizes_of_spin_moments_μB": {"Ce": 1.1, "Hf": 0.18}}, "list_of_orders": [{"order": "the ground state's order (spins opposed in none of the Ce–Ce pairs at 4.21 Å and all of the Ce–Hf pairs at 7.92 Å)", "energy_meV_per_magnetic_atom": -94}, {"order": "parallel spins with another filling of the orbitals", "energy_meV_per_magnetic_atom": -93}, {"order": "spins opposed in 2/3 of the Ce–Ce pairs at 4.21 Å (0.1 μB on Hf)", "energy_meV_per_magnetic_atom": -86}, {"order": "parallel spins", "energy_meV_per_magnetic_atom": 0}]}, "structure": {"cell": {"a": 7.277, "b": 12.605, "c": 7.949, "beta": 107.88}, "sites": [["K", "2a", 0, 0, 0], ["K", "4g", 0, 0.3276, 0], ["Ce", "4h", 0, 0.166, 0.5], ["Hf", "2d", 0, 0.5, 0.5], ["Se", "4i", 0.264, 0, 0.7108], ["Se", "8j", 0.2236, 0.3462, 0.7094]], "relaxed_in": "r²SCAN+rVV10", "starting_structure": "a calculated one from the Alexandria database"}, "ground_state": {"method": "r²SCAN+rVV10", "program": "dft", "energy_above_hull_meV_per_atom": 43}, "notes_on_the_results": {"notes": ["By their coarse meshes of k-points, the list's energies can be several meV off.", "The magnetic order is undecided, since the lowest states are too close to rank with confidence. One of them has a net moment of 2.8 μB per formula unit, and the values are for another. Spins are parallel out to 7.28 Å, and opposed in all of the Ce–Ce pairs at 7.95 Å and in none at 8.39 Å. The spins form alternating (001) layers, 7.6 Å apart.", "This is the lowest state found from 13 collinear starts. The list's distances and energies, per Ce, are from rougher runs with fewer k-points, on the structure relaxed from parallel spins. With the two compared states relaxed and with the full k-points, this state lies 1.3 meV per Ce below the state that is the list's zero. The list leaves out further states, from −80 up.", "The ground state's Fermi level lies about 0.3 eV above a gap of about 0.3 eV, with 2 electrons between them for every 24 atoms."]}}